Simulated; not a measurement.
{"formula": "Ga2SnSe4", "space_group": "Cccm", "property": "band gap under pressure", "method": {"name": "r²SCAN+rVV10, from cells of slightly less and more volume with the shape and atoms relaxed, at 0 K", "program": "dft", "known_error": "In our tests of r²SCAN on nine mostly stiff crystals without moments, the gap's dE/d ln V was on average 1.0 eV from the measured one and its dE/dP 7 meV per GPa, though a soft crystal's error per GPa can be many times that."}, "notes": ["The slopes leave out spin–orbit coupling, which can change them.", "The remaining notes are on the crystal's structure and ground state.", "The gap in r²SCAN+rVV10 is typically 20 to 30% too narrow, by our tests."], "caution": "Some of these results are doubtful; see the notes after them.", "values": {"gap_slope_with_pressure_meV_per_GPa": -100, "gap_slope_with_log_volume_eV": 3.94, "least_direct_gap_slope_with_log_volume_eV": 3.54, "hydrostatic_bulk_modulus_GPa": 39.2}, "structure": {"cell": {"a": 6.26, "b": 10.628, "c": 10.673}, "sites": [["Ga", "8l", 0.0017, 0.2622, 0], ["Sn", "4a", 0, 0, 0.25], ["Se", "8k", 0.25, 0.25, 0.1736], ["Se", "8l", 0.2325, 0.9227, 0]], "relaxed_in": "r²SCAN+rVV10", "starting_structure": "a calculated one from the Alexandria database"}, "ground_state": {"method": "r²SCAN+rVV10", "program": "dft", "energy_above_hull_meV_per_atom": 38, "band_gap_eV": 1.62, "band_gap_with_spin_orbit_eV": 1.59, "magnetic_order": "none"}, "notes_on_the_results": {"notes": ["With 2% less and more volume (steps of 0.02 in ln V), and the shape and atoms relaxed, the pressure changes by +0.82 and −0.75 GPa, which is a bulk modulus of 39.2 GPa. Each 1% of volume changes a by 0.20%, b by 0.42% and c by 0.39%.", "The r²SCAN+rVV10 gap changes by −80 meV when squeezed and by +78 meV when stretched, so dE/d ln V is 3.94 eV and dE/dP is −100.4 meV per GPa.", "The least direct gap changes by −72 meV when squeezed and by +69 meV when stretched, so its dE/d ln V is 3.54 eV and its dE/dP is −90.4 meV per GPa.", "A small strain leads to a lower energy, so the structure may be unstable, and these results are for it with its symmetry kept."]}, "run_times": {"this_property": ["r²SCAN+rVV10 relaxation in a fixed cell, 6 runs (14 atoms, 108 k-points): from 11 s (1 step) to 23 s (4 steps) on 16 vCPUs, summing to 1.7 min.", "r²SCAN+rVV10 single point with band energies, 3 runs (14 atoms, 32 k-points, bands at 26 k-points): 7 to 11 s each on 16 vCPUs, summing to 25 s.", "Together these used 34 vCPU-minutes."]}}